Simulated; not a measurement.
{"formula": "VCr2Ga", "space_group": "P4_2/mmc", "property": "magnetic moments under pressure", "method": {"name": "r²SCAN, from cells of slightly less and more volume with the shape and atoms relaxed, at 0 K", "program": "dft", "known_error": "In our tests of r²SCAN on three strongly magnetic metals, the net moment's fall with pressure was within 12% of the measured one in two of them, but three times too small in YFe₂, and in 29 crystals whose d ln m/d ln V was 1 or more, another meta-GGA found no magnetic order in half, and typically differed by a factor of two in the rest."}, "notes": ["r²SCAN can give V, Cr or Mn moments that are too large, or that the real metal lacks, and may then make it far too soft. In one test, on ten metals in which a third or more of the atoms were of those elements and had at least 1 μB, three bulk moduli were 24 to 43% below the measured ones, and the rest within 18%.", "The remaining notes are on the crystal's structure and ground state.", "r²SCAN puts the magnetic metals Cr, Fe and Co too low in energy beside many of their compounds, so one that has been made can seem unstable, most of all where that element is among its competing phases.", "r²SCAN can give a metal moments that are too large, or that the real one lacks, and can choose the wrong order.", "r²SCAN's large moments on Cr made several metals' volumes over 5% too large in our tests."], "caution": "Some of these results are doubtful; see the notes after them.", "structure": {"cell": {"a": 4.806, "c": 4.676}, "sites": [["V", "2e", 0, 0, 0.25], ["Cr", "4k", 0.2507, 0.5, 0.5], ["Ga", "2c", 0, 0.5, 0]], "relaxed_in": "r²SCAN", "starting_structure": "a calculated one from the Open Quantum Materials Database"}, "values": {"hydrostatic_bulk_modulus_GPa": 107}, "ground_state": {"method": "r²SCAN", "program": "dft", "energy_above_hull_meV_per_atom": 98, "magnetic_order": "ferrimagnetic", "kind_of_order_is_decided_in_this_method": false}, "notes_on_the_results": {"notes": ["With 2% less and more volume (steps of 0.02 in ln V), and the shape and atoms relaxed, in the same magnetic order, the pressure changes by +2.20 and −2.06 GPa, which is a bulk modulus of 107 GPa. Each 1% of volume changes a by 0.37% and c by 0.27%.", "The integral of the spin density's size, which is 1.59 μB per atom, changes by −4.44% when squeezed and by +4.05% when stretched, so d ln m/d ln V is 2.12. The net moment changes by −0.004 and +0.004 μB per formula unit.", "A small strain leads to a lower energy, so the structure may be unstable, and these results are for it with its symmetry kept.", "The remaining notes are on the crystal's structure and ground state.", "Another structure of this formula, one built by analogy with a form of Mn₂VGa, in space group Fm-3m, lies 82 meV per atom below the crystal.", "The magnetic order is undecided, since the lowest states are too close to rank with confidence.", "In its magnetic order, a distortion strains the crystal by up to 0.4% and shifts atoms by up to 0.05 Å, which is averaged out in the structure that is given."]}, "run_times": {"this_property": ["r²SCAN relaxation in a fixed cell, 6 runs (8 atoms, 800 k-points, spin-polarised): from 27 s (2 steps) to 56 s (5 steps) on 16 vCPUs (AMD EPYC), summing to 4.4 min."]}}